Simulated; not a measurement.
{"formula": "Li8PbO6", "space_group": "R-3", "property": "phonon spectrum", "method": {"name": "harmonic phonons by finite displacements in r²SCAN", "program": "The DFT code for the forces and phonopy 4.13 for the interpolation, with our own scripts for the force constants and sums", "known_error": "In our tests of r²SCAN on insulators without moments, the highest optical frequency at Γ, without any longitudinal shift, was typically 1.3% from the measured one (91 crystals) and the entropy at 298 K 1.2% (62), with nine in ten within about 6 and 4%, but one soft polar mode was 30% too low."}, "notes": ["The force constants are from frozen waves at 4 distinct wavevectors, on a superlattice that is at least 11 Å across.", "The LO–TO splitting is from Born charges and ε∞ found by perturbation theory with r²SCAN.", "The optical frequencies at Γ are without the shift of the longitudinal modes.", "The sums over the modes are given whether or not the crystal survives to each temperature, and leave out anharmonicity and thermal expansion.", "An instability between the calculated wavevectors could be missed, as could a weak one to a uniform strain.", "The Debye temperature is that of a Debye spectrum with the same mean frequency, and can lie far from the usual one, which rests on the sound waves.", "The dispersion's lines are in the reciprocal axes of the conventional cell, and run from Γ up to the wave that doubles the primitive cell. A point with * is interpolated, which is least sure for the lowest branches, and can make a real mode imaginary. At ζ = 0 the longitudinal modes have their shift for that direction.", "Wavevectors q are in the reciprocal axes of the conventional cell.", "The vibrations are calculated without spin–orbit coupling, which can shift them with such heavy atoms.", "The remaining notes are on the crystal's structure and ground state.", "The gap in r²SCAN is typically 20 to 30% too narrow, by our tests."], "values": {"has_imaginary_modes": false, "highest_frequency_cm-1": 731, "optical_frequencies_at_gamma_cm-1": [172, 187, 187, 187, 187, 208, 251, 251, 277, 283, 283, 291, 291, 342, 345, 345, 373, 389, 389, 391, 391, 400, 413, 428, 449, 449, 454, 454, 514, 518, 518, 523, 526, 533, 533, 574, 592, 592, 602, 619, 619, 619], "highest_longitudinal_frequency_at_gamma_cm-1": 731, "frequencies_at_zone_boundary_cm-1": {"q = (1/2, 0, 1/2)": [81, 99, 125, 137, 160, 180, 217, 223, 227, 242, 244, 272, 279, 299, 306, 316, 334, 336, 346, 352, 358, 381, 383, 393, 406, 407, 415, 450, 465, 466, 484, 497, 503, 504, 522, 532, 548, 572, 574, 578, 602, 623, 638, 661, 723], "q = (0, 1/2, 1)": [93, 103, 120, 168, 179, 193, 201, 213, 226, 230, 252, 258, 274, 285, 313, 321, 326, 329, 360, 364, 365, 371, 381, 396, 403, 404, 438, 457, 470, 472, 479, 487, 495, 510, 510, 526, 542, 568, 577, 593, 606, 628, 629, 651, 724], "q = (0, 0, 3/2)": [95, 95, 129, 136, 136, 139, 231, 231, 240, 240, 264, 264, 266, 281, 325, 325, 334, 346, 346, 369, 377, 377, 393, 393, 398, 428, 458, 466, 466, 468, 468, 497, 497, 529, 529, 530, 531, 573, 580, 580, 599, 624, 624, 631, 678]}, "dispersion_cm-1": {"(ζ, 0, 0)": {"ζ = 0": [0, 0, 0, 172, 187, 187, 187, 205, 208, 251, 274, 277, 283, 291, 291, 316, 342, 345, 345, 373, 389, 391, 391, 400, 407, 413, 429, 449, 454, 454, 457, 514, 518, 518, 523, 526, 533, 574, 574, 592, 602, 619, 619, 619, 731], "ζ = 3/4*": [82, 94, 118, 136, 158, 181, 213, 225, 231, 244, 249, 275, 279, 290, 308, 320, 333, 335, 355, 366, 368, 377, 391, 393, 398, 409, 422, 449, 466, 476, 485, 494, 509, 511, 523, 534, 543, 572, 577, 585, 606, 618, 623, 645, 707], "ζ = 3/2": [93, 103, 120, 168, 179, 193, 201, 213, 226, 230, 252, 258, 274, 285, 313, 321, 326, 329, 360, 364, 365, 371, 381, 396, 403, 404, 438, 457, 470, 472, 479, 487, 495, 510, 510, 526, 542, 568, 577, 593, 606, 628, 629, 651, 724]}, "(ζ, ζ, 0)": {"ζ = 0": [0, 0, 0, 172, 187, 187, 187, 205, 208, 251, 274, 277, 283, 291, 291, 316, 342, 345, 345, 373, 389, 391, 391, 400, 407, 413, 429, 449, 454, 454, 457, 514, 518, 518, 523, 526, 533, 574, 574, 592, 602, 619, 619, 619, 731], "ζ = 1/3*": [93, 106, 114, 150, 172, 188, 199, 208, 233, 240, 250, 260, 275, 288, 311, 322, 327, 338, 349, 351, 367, 380, 392, 396, 396, 405, 423, 454, 466, 474, 478, 494, 499, 510, 514, 527, 555, 558, 569, 592, 601, 626, 640, 657, 725], "ζ = 1/2": [93, 103, 120, 168, 179, 193, 201, 213, 226, 230, 252, 258, 274, 285, 313, 321, 326, 329, 360, 364, 365, 371, 381, 396, 403, 404, 438, 457, 470, 472, 479, 487, 495, 510, 510, 526, 542, 568, 577, 593, 606, 628, 629, 651, 724]}, "(0, 0, ζ)": {"ζ = 0": [0, 0, 0, 172, 187, 187, 187, 187, 209, 251, 251, 283, 283, 291, 291, 333, 345, 345, 363, 373, 389, 389, 391, 391, 400, 429, 449, 449, 453, 454, 454, 518, 518, 523, 525, 533, 533, 574, 592, 592, 598, 619, 619, 619, 688], "ζ = 3/4*": [58, 58, 93, 147, 159, 159, 211, 211, 225, 256, 256, 264, 264, 310, 310, 334, 346, 346, 346, 371, 381, 381, 393, 398, 398, 416, 448, 448, 466, 466, 469, 509, 509, 521, 529, 532, 532, 576, 586, 586, 599, 623, 623, 624, 684], "ζ = 3/2": [95, 95, 129, 136, 136, 139, 231, 231, 240, 240, 264, 264, 266, 281, 325, 325, 334, 346, 346, 369, 377, 377, 393, 393, 398, 428, 458, 466, 466, 468, 468, 497, 497, 529, 529, 530, 531, 573, 580, 580, 599, 624, 624, 631, 678]}}, "density_of_states": {"bin_width_cm-1": 40, "percent_of_modes": [0, 1, 5, 3, 5, 7, 8, 6, 9, 10, 6, 8, 9, 6, 7, 7, 2, 1, 1]}, "mean_frequency_cm-1": 388, "mean_frequency_by_element_cm-1": {"Li": 428, "Pb": 139, "O": 376}, "debye_temperature_of_the_mean_frequency_K": 744, "widest_gap_cm-1": 17, "branch_groups": [{"branches": 44, "range_cm-1": [0, 661], "kinetic_energy_percent": {"Li": 53, "O": 40}}, {"branches": 1, "range_cm-1": [678, 731], "kinetic_energy_percent": {"Li": 60, "O": 40}}], "zero_point_energy_meV_per_atom": 72.2, "vibrational_free_energy_meV_per_atom": {"50 K": 72, "100 K": 71, "200 K": 65, "298 K": 52, "600 K": -22, "1000 K": -176}, "vibrational_entropy_J_per_K_mol_atoms": {"50 K": 0.6, "100 K": 2.8, "200 K": 9.4, "298 K": 15.9, "600 K": 30.6, "1000 K": 42.7}, "isochoric_heat_capacity_J_per_K_mol_atoms": {"50 K": 1.5, "100 K": 5.5, "200 K": 13.8, "298 K": 18.4, "600 K": 23.0, "1000 K": 24.2}, "isochoric_specific_heat_at_298_K_J_per_g_K": 0.771, "mean_on_site_force_constant_N_per_m": {"Li": 84, "Pb": 373, "O": 152}, "rms_displacement_along_one_axis_at_298_K_Å": {"Li": 0.113, "Pb": 0.063, "O": 0.085}, "rms_displacement_along_one_axis_at_0_K_Å": {"Li": 0.083, "Pb": 0.028, "O": 0.058}, "rms_displacement_by_axis_at_298_K_Å": {"Li": {"c": 0.115, "perpendicular to c": 0.113}, "Pb": {"c": 0.061, "perpendicular to c": 0.064}, "O": {"c": 0.086, "perpendicular to c": 0.085}}}, "structure": {"cell": {"a": 5.521, "c": 15.626}, "sites": [["Li", "6c", 0, 0, 0.3491], ["Li", "18f", 0.0199, 0.3712, 0.8787], ["Pb", "3a", 0, 0, 0], ["O", "18f", 0.0083, 0.3559, 0.7507]], "relaxed_in": "r²SCAN", "starting_structure": "a measured one from the Crystallography Open Database"}, "ground_state": {"method": "r²SCAN", "program": "dft", "energy_above_hull_meV_per_atom": 0, "magnetic_order": "none"}, "notes_on_the_results": {"notes": ["The zone's boundary is listed only where a wave doubles the cell. The softest mode there has 72% of its kinetic energy on Pb, 17% on O and 12% on Li. Li moves furthest."]}, "run_times": {"this_property": ["r²SCAN single point, 17 runs (15 atoms, 128 k-points): 9 to 17 s each on 4 vCPUs (AMD EPYC), summing to 4.4 min.", "r²SCAN single point, 56 runs (30 atoms, 64 k-points): 8 to 12 s each on 16 vCPUs, summing to 9.1 min.", "r²SCAN DFPT permittivity and Born charges with their ground state (15 atoms, 4×4×4 k-mesh, further k-points of its own for the field's response): 8 s on 16 vCPUs (AMD EPYC).", "phonopy, phonon spectrum and thermal properties from given force constants (15 atoms): 9 s on 4 vCPUs (AMD EPYC).", "phonopy, phonon density of states from given force constants (15 atoms): 4 s on 4 vCPUs (AMD EPYC).", "phonopy, phonon dispersion from given force constants (15 atoms): 2 s on 4 vCPUs (AMD EPYC).", "Together these used 2.8 vCPU-hours."]}}